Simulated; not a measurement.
{"formula": "LaPdAl2", "space_group": "Cmcm", "property": "relaxed structure and formation energy", "method": {"name": "r²SCAN", "program": "dft", "known_error": "On alloys and other crystals with few anions or none in our tests, it missed measured formation enthalpies by 0.05 eV per atom and volumes by 1.5% on average. Its competing phases and elements may have used any of our builds. Put on one zero, their energies agreed within 0.13 meV per atom in nine of ten, but about one magnetic run in fifty ended in another state."}, "notes": ["A learned potential took the relaxation's first steps, and DFT finished it. No distortion of lower symmetry was looked for, except any that an order of spins or orbitals brings, so the crystal may be unstable against one.", "The hull is built from a list of measured and predicted phases of these elements, in the same method. Most of those were relaxed by a learned potential and then loosely by DFT, which in a few left the potential's cell as it was.", "In our tests the cohesive energies of 22 transition metals missed by 0.4 eV per atom on average, and a compound carries its elements' errors in proportion.", "The states at the Fermi level are averaged over about 0.1 eV.", "A label such as Al1 counts that element's sites, in the structure's order.", "The formation energy is relative to double hcp La, fcc Pd (ferromagnetic in r²SCAN, unlike the real metal; the moments lower that metal by about 10 meV per Pd atom) and fcc Al."], "structure": {"cell": {"a": 4.421, "b": 18.089, "c": 4.387}, "sites": [["La", "4c", 0, 0.1076, 0.25], ["Pd", "4c", 0, 0.3221, 0.25], ["Al", "4c", 0, 0.4607, 0.25], ["Al", "4c", 0, 0.7505, 0.25]], "relaxed_in": "r²SCAN", "before_relaxation": {"source": "a calculated one from the Alexandria database", "space_group": "Cmcm", "cell": {"a": 4.383, "b": 18.249, "c": 4.401}, "sites": [["La", "4c", 0, 0.1079, 0.25], ["Pd", "4c", 0, 0.3231, 0.25], ["Al", "4c", 0, 0.4612, 0.25], ["Al", "4c", 0, 0.7502, 0.25]]}}, "values": {"formation_energy_eV_per_atom": -0.762, "energy_above_hull_meV_per_atom": 24, "cohesive_energy_eV_per_atom": 4.57, "band_gap_eV": 0.0, "states_at_fermi_level_per_eV_per_atom": 0.75, "unenhanced_sommerfeld_coefficient_mJ_per_K2_per_mol_of_atoms": 1.78, "density_g_per_cm3": 5.67, "volume_Å3_per_atom": 21.93, "magnetic_order": "none", "dimensions_of_bonding": 3, "is_polar": false, "nearest_neighbours_Å": {"Pd–Al": 2.51, "La–Al": 3.35}, "neighbours": {"La": "10 Al at 3.35 to 3.46 Å and 4 Pd at 3.36 Å", "Pd": "5 Al (1 at 2.51 and 4 at 2.56 Å) and 4 La at 3.36 Å", "Al1": "1 Pd at 2.51 Å, 2 Al at 2.61 Å and 6 La (4 at 3.35 and 2 at 3.46 Å)", "Al2": "4 Pd at 2.56 Å, 4 Al at 3.11 Å and 4 La (2 at 3.38 and 2 at 3.40 Å)"}, "lowest_mixture_of_other_formulas": [{"formula": "La3Pd2Al7", "space_group": "R-3m", "share_of_atoms": 0.5, "formation_energy_eV_per_atom": -0.714, "structure_is_from": "Alexandria"}, {"formula": "LaPdAl", "space_group": "Pnma", "share_of_atoms": 0.25, "formation_energy_eV_per_atom": -0.838, "structure_is_by_analogy": true}, {"formula": "LaPd2Al3", "space_group": "P6/mmm", "share_of_atoms": 0.25, "formation_energy_eV_per_atom": -0.877, "structure_is_from": "the Materials Project"}], "energy_above_that_mixture_meV_per_atom": 24}, "notes_on_the_results": {"notes": ["Another structure of this formula, one built by analogy with a form of LaPdIn₂, in space group Cmcm too but with its atoms arranged differently, lies 18 meV per atom below the crystal. That structure has a formation energy of −0.781 eV per atom and 21.5 Å³ per atom, and is listed with 8 atoms in its primitive cell. On its own mesh of k-points, that structure's gap is zero in r²SCAN.", "No lower state came from starting with parallel or opposed spins."]}, "run_times": {"relaxation_and_ground_state": ["The learned potential PET-MAD, first guess at the structure, which DFT may not use (8 atoms): 12 s on 4 vCPUs (AMD EPYC).", "r²SCAN single point, 12 runs (8 atoms): from 8 s (196 k-points, light settings) to 25 s (196 k-points, spin-polarised, light settings) on 4 vCPUs, summing to 2.8 min.", "r²SCAN single point, 6 runs (16 atoms, spin-polarised, light settings): from 7 s (98 k-points) to 32 s (108 k-points) on 16 vCPUs, summing to 1.9 min.", "r²SCAN relaxation, 2 runs (8 atoms): 8 s (280 k-points, 7 steps) and 13 s (512 k-points, 5 steps) on 16 vCPUs (AMD EPYC).", "r²SCAN single point with band energies (8 atoms, 270 k-points, bands at 238 k-points): 13 s on 16 vCPUs (Intel Xeon).", "Together these used 52 vCPU-minutes."]}}